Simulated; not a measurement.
{"formula": "Sb2Se3", "space_group": "R-3m", "property": "barrier to an ion's migration", "of": {"ion": "Sb", "charge": 3, "mechanism": "vacancy", "path": "the easiest that leads in all three directions"}, "method": {"name": "r²SCAN+rVV10 in a supercell, on paths from nudged elastic bands in the learned potential PET-MAD", "program": "The DFT code, with UPET 0.3.1 and ASE 3.30 for the paths", "known_error": ""}, "notes": ["The barrier is the least energy, above the lowest form of one isolated vacancy, at which the hops that were found join into one network in three directions. The energy to make the vacancy, its binding to other defects, and zero-point motion are left out.", "The potential's own figures come from structures that the learned potential PET-MAD relaxed and DFT didn't. The potential was trained on r²SCAN, and has no notion of charge.", "The search follows a limited number of forms and hops, and can miss a lower path.", "Fixed settings of the search for hops, unless a run says otherwise: BFGS relaxes the defect's forms to 0.015 eV/Å or for 150 steps, whichever comes first. Each hop is first relaxed halfway along, in up to 5 of the roomiest ways past the atoms in between. Only hops that may bear on a barrier, and a few more, get a band, by one of those ways. Another way gets one only if its middle lies below that band's top, so a lower way can be missed. A band starts with 5 to 9 images between its ends, and has springs of 1 eV/Å² and the improved tangent. FIRE moves it to 0.3 eV/Å or for 25 steps, and then, with its top image climbing and looser limits for the others, to 0.04 eV/Å or for 80 steps. A band that passes a resting place is split there. A top image that hasn't settled is then moved on its own, by BFGS. A hop is given up if its ends relax to other places, if over 0.12 eV/Å is left on its top image, or if an atom jumps over 2.2 Å between images. In a larger cell BFGS relaxes each form and saddle to 0.01 eV/Å or for 110 steps, with a saddle kept from moving along its unstable mode, or along its band if none is found. It counts as lost there if its fastest atom's distance to one of its 4 nearest neighbours changes by over 0.3 Å. Any band still running 120 minutes into the search is stopped, and so is any relaxation at 180 minutes.", "Fixed settings of the denser bands in PET-MAD: up to 12 hops that still have no saddle, and may decide the easiest path or the barrier that was asked for, get such bands from two starts, and keep the lower. Those have 7 to 35 images between their ends, whatever number the run has set, and springs of 5 eV/Å². FIRE moves them whole for up to 250 steps, and only then do their top images climb, by BFGS. They are given up 220 minutes into the search, and in this potential the search's other two limits on time are 180 minutes longer than usual.", "Fixed settings of DFT's correction of a hop: it takes up to 10 quasi-Newton steps, which start from the potential's force constants and move no atom over 0.2 Å. They end once the next is predicted to change the energy by under 0.02 eV, or 0.06 after the last that is allowed, and that change is added. A saddle whose first forces reach 0.15 eV/Å (rms) is also tested by a step off it, if any step is left.", "The values leave out spin–orbit coupling.", "The remaining notes are on the crystal's structure and ground state.", "With spin–orbit coupling a gap in r²SCAN+rVV10 is usually too narrow, so it needn't be nearer the real one than the gap without."], "caution": "Some of these results are doubtful; see the notes after them.", "values": {"barrier_in_all_three_directions_eV": 1.7, "hops_calculated_in_DFT": [{"between": "two Sb sites", "length_Å": 5.91, "direction": "along c", "saddle_above_the_lowest_form_eV": 1.1}, {"between": "two Sb sites", "length_Å": 4.42, "saddle_above_the_lowest_form_eV": 1.7}], "neighbours_of_the_moving_ion": {"at_the_limiting_saddle": "4 Se at 2.68 to 2.82 Å, 2 more Se at 3.23 to 3.29 Å and 4 Sb at 3.52 to 3.70 Å", "nearest_other_atom_there": "Se at 4.44 Å", "nearest_Se_there_had_they_not_moved": "2.02 to 3.49 Å", "nearest_Se_when_it_is_on_its_lattice_site": "6 at 2.79 to 2.99 Å"}, "by_the_learned_potential_alone": {"barrier_in_all_three_directions_without_size_correction_eV": 2.03, "energies_along_the_limiting_hop_without_size_correction_eV": [0.0, 0.31, 1.5, 2.03, 1.93, 1.77, 1.08, 0.31, 0.0], "limiting_hop_bows_by_Å": 0.3}}, "structure": {"cell": {"a": 4.03, "c": 28.992}, "sites": [["Sb", "6c", 0, 0, 0.3981], ["Se", "3a", 0, 0, 0], ["Se", "6c", 0, 0, 0.2153]], "relaxed_in": "r²SCAN+rVV10", "starting_structure": "a calculated one from the Open Quantum Materials Database"}, "ground_state": {"method": "r²SCAN+rVV10", "program": "dft", "energy_above_hull_meV_per_atom": 17, "magnetic_order": "none"}, "notes_on_the_results": {"notes": ["The supercell has 80 atoms and repeats every 13.4 Å, with the crystal's lattice held. The vacancy is made by removing Sb³⁺, against a uniform background charge, so no polaron goes with it. The crystal's gap is too narrow to tell whether the vacancy keeps that charge, or passes some of it to the bands.", "The barrier isn't corrected for the strain between the defect and its periodic copies, which is often worth 0.1 eV. The potential's correction, from a cell of 320 atoms (21.0 Å), wasn't applied, since the potential misses r²SCAN+rVV10's energy for a form or saddle here by over 0.2 eV. The potential's own barrier is about the same in both cells, at 2.03 and 2.07 eV. By a sum over point charges, the charge's interaction with its copies makes the barrier too high by about 1.5 eV divided by the static permittivity, which wasn't calculated.", "On the potential's vacancy and saddle, r²SCAN+rVV10 found forces of 0.12 eV/Å (rms). Relaxing them in r²SCAN+rVV10 moved atoms by up to 0.19 Å. That took 1 step for the vacancy and 2 steps for the saddle.", "Of 4 candidate hops, the potential has a finished band for 3. With no correction for the cell's size, it has the limiting hop's top at 2.03 eV. The lowest hop that this calculation left to the potential is one of 4.03 Å along a, with its top at 1.26 eV. Those with no finished band include one of 5.98 Å, whose roughly relaxed middle lies at 3.59 eV.", "The easiest path, which crosses the crystal in the ab plane, takes 1.04 eV with a size correction, by a calculation that rests partly on structures which only the potential relaxed.", "To the potential this lattice is squeezed, with a mean pressure of 1.0 GPa, which can shift its own values.", "In the supercell the potential has 1.26 eV for the saddle that limits its own easiest path, and on the same structures, with no atom moved, a second potential, PET-OMat, has 1.30 eV.", "The remaining notes are on the crystal's structure and ground state.", "The crystal lies 17 meV per atom above another structure of this formula, a measured one (COD 1537807) in space group Pnma, whose strongest bonds, judged by their lengths, form chains.", "In r²SCAN+rVV10, a gap as narrow as this crystal's is often half the real one, or less."]}, "run_times": {"this_property": ["The learned potential PET-MAD, relaxations and nudged elastic bands for a vacancy's hops, then single points of the smaller cell in PET-OMat (79 atoms, at least 3 paths, minima and saddles relaxed again with 319 atoms): 7.7 min on 16 vCPUs (AMD EPYC).", "The learned potential PET-MAD, finite-difference Hessian to precondition DFT's steps, 3 runs (79 atoms): 48 to 52 s each on 4 vCPUs, summing to 2.5 min.", "r²SCAN+rVV10 single point, 7 runs (79 atoms, 4 k-points, charged cell): 18 to 29 s each on 16 vCPUs (AMD EPYC), summing to 2.6 min.", "Together these used 2.9 vCPU-hours."]}}